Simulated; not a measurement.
{"formula": "Sb", "space_group": "Cmce", "property": "plasma frequency and Fermi velocity", "method": {"name": "r²SCAN+rVV10", "program": "The DFT code and BoltzTraP2 26.3.1", "known_error": "In our tests on 28 metals, its plasma frequencies missed the measured ones by 13% in the median and were mostly too high, most of all in the magnets Fe and FeSn, at 1.7 and 2.6 times the measured."}, "notes": ["BoltzTraP2 interpolated the bands from 1845 irreducible k-points. The sums over the Fermi surface are at 300 K, without spin–orbit coupling. The plasma frequency is Drude's, unscreened. All electrons are taken to have one mean free path λ, which isn't calculated. Correlations that make electrons heavier are left out."], "caution": "The crystal's structure or ground state is in some doubt; see the notes after the results.", "structure": {"cell": {"a": 4.29, "b": 12.311, "c": 4.835}, "sites": [["Sb", "8f", 0, 0.1145, 0.0498]], "relaxed_in": "r²SCAN+rVV10", "starting_structure": "a calculated one from the Alexandria database"}, "values": {"plasma_frequency_eV": 1.7, "rms_fermi_velocity_1e5_m_per_s": 6.52, "resistivity_times_mean_free_path_1e-16_ohm_m2": 117, "lowest_plasma_frequency_eV": 1.59, "highest_plasma_frequency_eV": 1.84, "resistivity_times_mean_free_path_along_best_axis_1e-16_ohm_m2": 98.7, "resistivity_times_mean_free_path_along_worst_axis_1e-16_ohm_m2": 135}, "ground_state": {"method": "r²SCAN+rVV10", "program": "dft", "energy_above_hull_meV_per_atom": 39, "magnetic_order": "none"}, "notes_on_the_results": {"notes": ["The plasma frequency is 1.84 eV along c, 1.68 along b and 1.59 along a, with a root mean square of 1.70. On their own k-mesh, these sums have 0.083 states per eV and atom at the Fermi level.", "The resistivity times λ is 98.7 × 10⁻¹⁶ Ω m² along c, 123 along b and 135 along a, with a harmonic mean of 117.", "The remaining notes are on the crystal's structure and ground state.", "Another structure of this formula, a measured one (COD 9009655) in space group R-3m, lies 38 meV per atom below the crystal."]}, "run_times": {"this_property": ["r²SCAN+rVV10 single point with band energies (4 atoms, 420 k-points, bands at 116 k-points): 14 s on 4 vCPUs (AMD EPYC).", "r²SCAN+rVV10 single point with band energies, 6 runs (4 atoms, 420 k-points): from 5 s (bands at 320 k-points) to 13 s (bands at 1,845 k-points) on 16 vCPUs (AMD EPYC), summing to 44 s.", "BoltzTraP2, band interpolation and Boltzmann transport, 4 runs (4 atoms, 3 bands): from 4 s (116 irreducible k-points) to 21 s (1,845 irreducible k-points) on 4 vCPUs (AMD EPYC), summing to 40 s.", "Together these used 15 vCPU-minutes."]}}